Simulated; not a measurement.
{"series": "Ions by the loss of Cl from MoF₆₋ₙClₙ, in the gas", "what_changes": "the number of F ligands that Cl replaces, n", "about": "These values are gathered from the members' own records, and the series may have further members that aren't given here. A pair of members is compared in the methods that have both. The methods disagree on it if two put it in opposite orders, each by more than any stated margin, and it's otherwise too close to tell if one is within that margin. Signs are counted likewise. A percentage is null where the mean size is within the margin. Agreement between methods doesn't show that they're right.", "quantities": [{"quantity": "the threshold at 0 K of dissociative attachment, with the electron on what is lost, in eV", "methods_and_checks": ["A threshold is the least energy that an electron has to bring for the parts at rest, with no barrier or resonance calculated, and a negative one means that the step gives out energy. Single points in PySCF, in a triple-zeta basis with diffuse functions (quadruple zeta for CCSD(T)), on ωB97X-D3(BJ) structures, with a shared spin–orbit shift and, unless the value is vertical, zero-point energy. A member may never have been made. Each ion has the lowest form that any start reached. Other isomers weren't searched for, and may lie lower. Thresholds of attachment aren't checked against measurements."], "members": [{"member": "e⁻ + MoF5Cl → MoF5 + Cl⁻", "note": "CCSD(T) is unsure, since its triples move it by 0.64 eV for this value.", "ωB97M-V": -1.77, "PBE0-D3(BJ)": -1.49, "r²SCAN-D4": -1.04, "B2GP-PLYP-D3(BJ)": -1.35, "CCSD(T)": -1.5}, {"member": "e⁻ + MoF4Cl2 → MoF4Cl + Cl⁻", "note": "CCSD(T) is unsure, since its triples move it by 0.66 eV for this value.", "ωB97M-V": -2.05, "PBE0-D3(BJ)": -1.72, "r²SCAN-D4": -1.29, "B2GP-PLYP-D3(BJ)": -1.56, "CCSD(T)": -1.75}, {"member": "e⁻ + MoF3Cl3 → MoF3Cl2 + Cl⁻", "note": "CCSD(T) is unsure, since its triples move it by 0.69 eV for this value.", "ωB97M-V": -2.26, "PBE0-D3(BJ)": -1.9, "r²SCAN-D4": -1.49, "B2GP-PLYP-D3(BJ)": -1.68, "CCSD(T)": -1.92}, {"member": "e⁻ + MoF2Cl4 → MoF2Cl3 + Cl⁻", "note": "ωB97M-V is 0.37 eV from CCSD(T) for this value, so the main value is unsure. CCSD(T) is unsure, since its triples move it by 0.69 eV for this value.", "ωB97M-V": -2.43, "PBE0-D3(BJ)": -2.05, "r²SCAN-D4": -1.66, "B2GP-PLYP-D3(BJ)": -1.79, "CCSD(T)": -2.06}, {"member": "e⁻ + MoFCl5 → MoFCl4 + Cl⁻", "note": "ωB97M-V is 0.41 eV from CCSD(T) for this value, so the main value is unsure. CCSD(T) is unsure, since its triples move it by 0.73 eV for this value.", "ωB97M-V": -2.6, "PBE0-D3(BJ)": -2.18, "r²SCAN-D4": -1.82, "B2GP-PLYP-D3(BJ)": -1.88, "CCSD(T)": -2.19}, {"member": "e⁻ + MoCl6 → MoCl5 + Cl⁻", "note": "ωB97M-V is 0.41 eV from CCSD(T) for this value, so the main value is unsure. CCSD(T) is unsure, since its triples move it by 0.75 eV for this value.", "ωB97M-V": -2.66, "PBE0-D3(BJ)": -2.21, "r²SCAN-D4": -1.87, "B2GP-PLYP-D3(BJ)": -1.9, "CCSD(T)": -2.25}], "agreement": {"margin": 0.05, "all methods": {"on_each_member's_sign": {"agree": 6, "disagree": 0}, "on_each_pair's_order": {"agree": 14, "disagree": 0, "too_close_to_tell": 1}}, "PBE0-D3(BJ) against ωB97M-V": {"on_each_member's_sign": {"agree": 6, "disagree": 0}, "on_each_pair's_order": {"agree": 14, "disagree": 0, "too_close_to_tell": 1}, "mean_difference": 0.37, "mean_absolute_difference_as_percent_of_the_mean_size": 16.1, "mean_absolute_difference_in_changes_between_members_as_percent_of_their_mean_size": 18.2}, "r²SCAN-D4 against ωB97M-V": {"on_each_member's_sign": {"agree": 6, "disagree": 0}, "on_each_pair's_order": {"agree": 14, "disagree": 0, "too_close_to_tell": 1}, "mean_difference": 0.767, "mean_absolute_difference_as_percent_of_the_mean_size": 33.4, "mean_absolute_difference_in_changes_between_members_as_percent_of_their_mean_size": 5.7}, "B2GP-PLYP-D3(BJ) against ωB97M-V": {"on_each_member's_sign": {"agree": 6, "disagree": 0}, "on_each_pair's_order": {"agree": 14, "disagree": 0, "too_close_to_tell": 1}, "mean_difference": 0.602, "mean_absolute_difference_as_percent_of_the_mean_size": 26.2, "mean_absolute_difference_in_changes_between_members_as_percent_of_their_mean_size": 39.1}, "CCSD(T) against ωB97M-V": {"on_each_member's_sign": {"agree": 6, "disagree": 0}, "on_each_pair's_order": {"agree": 15, "disagree": 0}, "mean_difference": 0.35, "mean_absolute_difference_as_percent_of_the_mean_size": 15.3, "mean_absolute_difference_in_changes_between_members_as_percent_of_their_mean_size": 16.9}}}, {"quantity": "the threshold at 0 K of dissociative ionisation, in eV", "methods_and_checks": ["A threshold is the least energy that an electron has to bring for the parts at rest, with no barrier or resonance calculated, and a negative one means that the step gives out energy. Single points in PySCF, in a triple-zeta basis with diffuse functions (quadruple zeta for CCSD(T)), on ωB97X-D3(BJ) structures, with a shared spin–orbit shift and, unless the value is vertical, zero-point energy. A member may never have been made. Each ion has the lowest form that any start reached. Other isomers weren't searched for, and may lie lower. The check that follows covers only the members that are marked as within it. On 16 measured thresholds of dissociative ionisation (of halomethanes, three hydrides and three carbonyls), ωB97M-V is off by a mean of 0.25 eV (2.1%), which passes the limit of 3% that was set beforehand, as do its trends."], "members": [{"member": "e⁻ + MoF5Cl → MoF5⁺ + Cl + 2 e⁻", "ωB97M-V": 12.04, "PBE0-D3(BJ)": 12.1, "r²SCAN-D4": 12.2, "B2GP-PLYP-D3(BJ)": 12.13, "CCSD(T)": 12.13}, {"member": "e⁻ + MoF4Cl2 → MoF4Cl⁺ + Cl + 2 e⁻", "ωB97M-V": 11.48, "PBE0-D3(BJ)": 11.55, "r²SCAN-D4": 11.67, "B2GP-PLYP-D3(BJ)": 11.57, "CCSD(T)": 11.55}, {"member": "e⁻ + MoF3Cl3 → MoF3Cl2⁺ + Cl + 2 e⁻", "ωB97M-V": 11.08, "PBE0-D3(BJ)": 11.17, "r²SCAN-D4": 11.29, "B2GP-PLYP-D3(BJ)": 11.19, "CCSD(T)": 11.15}, {"member": "e⁻ + MoF2Cl4 → MoF2Cl3⁺ + Cl + 2 e⁻", "ωB97M-V": 10.72, "PBE0-D3(BJ)": 10.83, "r²SCAN-D4": 10.94, "B2GP-PLYP-D3(BJ)": 10.84, "CCSD(T)": 10.8}, {"member": "e⁻ + MoFCl5 → MoFCl4⁺ + Cl + 2 e⁻", "ωB97M-V": 10.53, "PBE0-D3(BJ)": 10.63, "r²SCAN-D4": 10.75, "B2GP-PLYP-D3(BJ)": 10.65, "CCSD(T)": 10.6}, {"member": "e⁻ + MoCl6 → MoCl5⁺ + Cl + 2 e⁻", "ωB97M-V": 10.39, "PBE0-D3(BJ)": 10.48, "r²SCAN-D4": 10.59, "B2GP-PLYP-D3(BJ)": 10.48, "CCSD(T)": 10.44}], "agreement": {"margin": 0.05, "all methods": {"on_each_member's_sign": {"agree": 6, "disagree": 0}, "on_each_pair's_order": {"agree": 15, "disagree": 0}}, "PBE0-D3(BJ) against ωB97M-V": {"on_each_member's_sign": {"agree": 6, "disagree": 0}, "on_each_pair's_order": {"agree": 15, "disagree": 0}, "mean_difference": 0.0867, "mean_absolute_difference_as_percent_of_the_mean_size": 0.8, "mean_absolute_difference_in_changes_between_members_as_percent_of_their_mean_size": 3.0}, "r²SCAN-D4 against ωB97M-V": {"on_each_member's_sign": {"agree": 6, "disagree": 0}, "on_each_pair's_order": {"agree": 15, "disagree": 0}, "mean_difference": 0.2, "mean_absolute_difference_as_percent_of_the_mean_size": 1.8, "mean_absolute_difference_in_changes_between_members_as_percent_of_their_mean_size": 3.5}, "B2GP-PLYP-D3(BJ) against ωB97M-V": {"on_each_member's_sign": {"agree": 6, "disagree": 0}, "on_each_pair's_order": {"agree": 15, "disagree": 0}, "mean_difference": 0.103, "mean_absolute_difference_as_percent_of_the_mean_size": 0.9, "mean_absolute_difference_in_changes_between_members_as_percent_of_their_mean_size": 2.3}, "CCSD(T) against ωB97M-V": {"on_each_member's_sign": {"agree": 6, "disagree": 0}, "on_each_pair's_order": {"agree": 15, "disagree": 0}, "mean_difference": 0.0717, "mean_absolute_difference_as_percent_of_the_mean_size": 0.6, "mean_absolute_difference_in_changes_between_members_as_percent_of_their_mean_size": 2.0}}}, {"quantity": "the threshold at 0 K of dissociative attachment, with the electron on what remains, in eV", "methods_and_checks": ["A threshold is the least energy that an electron has to bring for the parts at rest, with no barrier or resonance calculated, and a negative one means that the step gives out energy. Single points in PySCF, in a triple-zeta basis with diffuse functions (quadruple zeta for CCSD(T)), on ωB97X-D3(BJ) structures, with a shared spin–orbit shift and, unless the value is vertical, zero-point energy. A member may never have been made. Each ion has the lowest form that any start reached. Other isomers weren't searched for, and may lie lower. Thresholds of attachment aren't checked against measurements."], "members": [{"member": "e⁻ + MoF5Cl → MoF5⁻ + Cl", "note": "CCSD(T) is unsure, since its triples move it by 1.13 eV for this value.", "ωB97M-V": -1.53, "PBE0-D3(BJ)": -1.14, "r²SCAN-D4": -0.36, "B2GP-PLYP-D3(BJ)": -1.09, "CCSD(T)": -1.34}, {"member": "e⁻ + MoF4Cl2 → MoF4Cl⁻ + Cl", "note": "CCSD(T) is unsure, since its triples move it by 1.17 eV for this value.", "ωB97M-V": -2.16, "PBE0-D3(BJ)": -1.7, "r²SCAN-D4": -0.94, "B2GP-PLYP-D3(BJ)": -1.58, "CCSD(T)": -1.88}, {"member": "e⁻ + MoF3Cl3 → MoF3Cl2⁻ + Cl", "note": "ωB97M-V is 0.36 eV from CCSD(T) for this value, so the main value is unsure. CCSD(T) is unsure, since its triples move it by 1.22 eV for this value.", "ωB97M-V": -2.47, "PBE0-D3(BJ)": -1.95, "r²SCAN-D4": -1.22, "B2GP-PLYP-D3(BJ)": -1.74, "CCSD(T)": -2.11}, {"member": "e⁻ + MoF2Cl4 → MoF2Cl3⁻ + Cl", "note": "ωB97M-V is 0.43 eV from CCSD(T) for this value, so the main value is unsure. CCSD(T) is unsure, since its triples move it by 1.25 eV for this value.", "ωB97M-V": -2.98, "PBE0-D3(BJ)": -2.4, "r²SCAN-D4": -1.71, "B2GP-PLYP-D3(BJ)": -2.12, "CCSD(T)": -2.55}, {"member": "e⁻ + MoFCl5 → MoFCl4⁻ + Cl", "note": "ωB97M-V is 0.50 eV from CCSD(T) for this value, so the main value is unsure. CCSD(T) is unsure, since its triples move it by 1.29 eV for this value.", "ωB97M-V": -3.25, "PBE0-D3(BJ)": -2.62, "r²SCAN-D4": -1.97, "B2GP-PLYP-D3(BJ)": -2.26, "CCSD(T)": -2.75}, {"member": "e⁻ + MoCl6 → MoCl5⁻ + Cl", "note": "ωB97M-V is 0.55 eV from CCSD(T) for this value, so the main value is unsure. CCSD(T) is unsure, since its triples move it by 1.30 eV for this value.", "ωB97M-V": -3.47, "PBE0-D3(BJ)": -2.79, "r²SCAN-D4": -2.18, "B2GP-PLYP-D3(BJ)": -2.38, "CCSD(T)": -2.92}], "agreement": {"margin": 0.05, "all methods": {"on_each_member's_sign": {"agree": 6, "disagree": 0}, "on_each_pair's_order": {"agree": 15, "disagree": 0}}, "PBE0-D3(BJ) against ωB97M-V": {"on_each_member's_sign": {"agree": 6, "disagree": 0}, "on_each_pair's_order": {"agree": 15, "disagree": 0}, "mean_difference": 0.543, "mean_absolute_difference_as_percent_of_the_mean_size": 20.6, "mean_absolute_difference_in_changes_between_members_as_percent_of_their_mean_size": 15.0}, "r²SCAN-D4 against ωB97M-V": {"on_each_member's_sign": {"agree": 6, "disagree": 0}, "on_each_pair's_order": {"agree": 15, "disagree": 0}, "mean_difference": 1.25, "mean_absolute_difference_as_percent_of_the_mean_size": 47.2, "mean_absolute_difference_in_changes_between_members_as_percent_of_their_mean_size": 5.9}, "B2GP-PLYP-D3(BJ) against ωB97M-V": {"on_each_member's_sign": {"agree": 6, "disagree": 0}, "on_each_pair's_order": {"agree": 15, "disagree": 0}, "mean_difference": 0.782, "mean_absolute_difference_as_percent_of_the_mean_size": 29.6, "mean_absolute_difference_in_changes_between_members_as_percent_of_their_mean_size": 34.2}, "CCSD(T) against ωB97M-V": {"on_each_member's_sign": {"agree": 6, "disagree": 0}, "on_each_pair's_order": {"agree": 15, "disagree": 0}, "mean_difference": 0.385, "mean_absolute_difference_as_percent_of_the_mean_size": 14.6, "mean_absolute_difference_in_changes_between_members_as_percent_of_their_mean_size": 18.8}}}]}